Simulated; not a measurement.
{"formula": "FeSbO2F2", "space_group": "C2/c", "property": "vacancy", "of": {"defect": "F vacancy", "charge": 0}, "method": {"name": "r²SCAN+U (U = 2.5 eV on Fe) supercell, relaxed in a fixed cell", "program": "dft", "known_error": ""}, "notes": ["It is in an antiferromagnetic supercell of 96 atoms that repeats every 11.0 Å.", "With a U, the energy of elemental F has a shift that is fitted to measured formation enthalpies.", "In the compound the chemical potential of F is at most its element's, and wherever it is lower, the vacancy costs less by as much.", "Only the neutral defect was calculated, though in a crystal with a gap a charged one may cost less.", "The values leave out spin–orbit coupling.", "The remaining notes are on the crystal's structure and ground state.", "In our tests on oxides, the gap in r²SCAN with a U missed measured ones by 0.5 eV on average, and was about as often too wide as too narrow.", "r²SCAN+U can choose the wrong magnetic order, or give one to a crystal that really has none."], "caution": "Some of these results are doubtful; see the notes after them.", "values": {"formation_energy_with_its_atom_put_in_its_element_eV": 4.28, "element_as": "F₂'s fitted energy", "change_of_net_moment_muB": 1.0}, "structure": {"cell": {"a": 11.918, "b": 4.987, "c": 5.514, "beta": 103.85}, "sites": [["Fe", "4c", 0.25, 0.25, 0], ["Sb", "4e", 0, 0.1835, 0.25], ["O", "8f", 0.0979, 0.0886, 0.9706], ["F", "8f", 0.1975, 0.4507, 0.6809]], "relaxed_in": "r²SCAN+U (U = 2.5 eV on Fe)", "starting_structure": "a measured one from the Crystallography Open Database"}, "ground_state": {"method": "r²SCAN+U", "program": "dft", "energy_above_hull_meV_per_atom": 0, "magnetic_order": "antiferromagnetic"}, "notes_on_the_results": {"notes": ["Those differ slightly, which adds to the error of any difference between the runs, and can by itself fail a check.", "Relaxing moves the nearest atoms: 2 Fe by 0.11 to 0.23 Å outwards.", "The crystal's gap in r²SCAN+U is 1.59 eV, and the vacancy leaves 1.0 electrons in it, about 0.6 eV above the valence band.", "Taken as a simple anion's, the vacancy frees one electron. A U can hold it on single atoms, so relaxations were started with it on chosen atoms, and with none chosen. In the lowest, it goes mainly to 1 Fe at 2.0 Å from the empty site. The moment within that atom's sphere is 3.3 μB, against 4.0 in the crystal. Of the three starts, two ended in that state. The start on 1 Fe at 3.7 Å ended with it on 1 Fe at 3.7 Å, 0.35 eV higher. Other placements may be lower.", "A learned potential (PET-OMat) gave DFT its first guess, and found no other low minimum by pushing the atoms around this vacancy."]}, "run_times": {"this_property": ["The learned potential PET-OMat, relaxations of a supercell with a vacancy (95 atoms, 1 defect position): 60 s on 16 vCPUs (Intel Xeon).", "r²SCAN+U relaxation in a fixed cell, with its SCF unconverged (95 atoms, 6 k-points, spin-polarised): 12 min on 16 vCPUs (Intel Xeon).", "r²SCAN+U relaxation in a fixed cell (95 atoms, 6 k-points, spin-polarised, 6 steps): 1.8 h on 32 vCPUs (Intel Xeon).", "r²SCAN+U relaxation in a fixed cell, 3 runs (6 k-points, spin-polarised): from 1.8 min (96 atoms, 5 steps) to 9.2 min (95 atoms, 9 steps) on 16 vCPUs (Intel Xeon), summing to 16 min.", "r²SCAN+U single point (24 atoms, 24 k-points, spin-polarised): 29 s on 4 vCPUs (Intel Xeon).", "r²SCAN+U single point, 2 runs (spin-polarised): 12 s (24 atoms, 72 k-points) and 4.1 min (95 atoms, 18 k-points) on 16 vCPUs (Intel Xeon).", "Together these used 66 vCPU-hours.", "Its runs, timed or not, include those on the perfect crystal, but not any shared ones behind its element's energy."]}}